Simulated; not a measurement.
{"material": "amorphous SiO₂/largely crystalline HfO₂ with an oxide layer of 75% Sr and 25% Al", "family": "dipole layers between amorphous silica and largely crystalline hafnia", "design": {"dopant": "Al", "codopant": "Sr", "share": 75}, "added_cations_1e14_per_cm2": {"Al": 1.81, "Sr": 5.44}, "method": "Learned potentials made this structure. NEP89 quenched the two films, and PET-MAD relaxed them, and then, with every mass set to 25 u, melted the middle of the stack at 5000 K, held it at 3200 K for 4.5 ps, cooled it to 1400 K in 9 ps and then to 100 K, and relaxed it. r²SCAN at 500 eV (PAW, Γ point, dipole correction) then relaxed it for up to 12 steps, towards 0.12 eV/Å. Atoms tagged 0 stayed where the potentials put them, and those tagged 2 moved as one body. The undoped stacks' and crystalline oxides' values were calculated beforehand in the DFT code, with the same PAW files. A threshold shift is the vacuum step of a blank, which is the same stack with a layer of HfO₂, less this stack's.", "check_against_measurements": "This method missed its check: for six elements, differences between mean shifts were 0.32 V off, where 0.25 was allowed and predicting no change gives 0.44. That supports a large change's direction, and not its size. The other quantities are unchecked. Measured with Al alone, in other stacks: +40 mV for each 10¹⁴/cm² (Suarez-Segovia et al., IEEE Electron Device Letters), and +0.12 V for 0.56 nm of its oxide (Zheng et al., IEEE Transactions on Electron Devices, 2022). Measured with Sr alone, in other stacks: the most negative of five caps of unknown dose (Kirsch et al., Applied Physics Letters, 2008), whose shifts were 0.25 to 0.6 V in size (Sivasubramani et al., VLSI Symposium 2007).", "limits": "There is no silicon channel, gate metal or fixed charge, and the layer was put at the interface by hand. The potentials have no explicit long-range electrostatics. PET-MAD's energies favour large dipoles more than r²SCAN's do, so it probably exaggerates differences between layers. The slab's free faces can set its gap. The melt's height is fixed by an assumed volume for each oxide, which the added thickness mostly repeats.", "note": "This is one small glass. Its step scatters from glass to glass by 0.6 to 1.2 V, depending on the layer, so only the mean of many is a prediction. A state's shares are as the DFT code divides it among the atoms, and another division would give other shares.", "zero_of_the_shifts": "The blank only adds HfO₂ to HfO₂, which should shift nothing, yet its vacuum step lies 0.26 ± 0.05 V from that of the stack with no layer, for an unknown cause. So the zero of these shifts is unsure by about that much, and those from the blank were mostly more negative than the measured ones.", "threshold_shift_of_all_cells_V": {"mean": -0.864, "standard_error": 0.083, "cells": 128, "mean_from_the_stack_with_no_layer": -0.599}, "r2SCAN": {"vacuum_step_hafnia_less_silica_eV": -0.56, "slab_gap_eV": 4.308, "highest_filled_state_shares": {"O": 0.96, "Si": 0.0, "Hf": 0.04, "Sr": 0.0, "Al": 0.0}, "lowest_empty_state_shares": {"O": 0.41, "Si": 0.01, "Hf": 0.57, "Sr": 0.01, "Al": 0.0}, "threshold_shift_V": -0.439, "largest_force_left_eV_per_angstrom": 0.075, "dopants": {"Al": {"effective_coordination_number": 3.92, "oxygen_bond_angstrom": 1.761, "share_of_its_oxygens_on_Si": 0.71, "share_of_its_oxygens_on_Hf": 0.14}, "Sr": {"effective_coordination_number": 5.28, "oxygen_bond_angstrom": 2.564, "share_of_its_oxygens_on_Si": 0.5, "share_of_its_oxygens_on_Hf": 0.6}}, "Si_O_Si_bridges": 40, "oxygens_on_one_Si": 16, "O_O_bonds": 0}, "structure_from_the_learned_potentials": {"cell_angstrom": [10.5, 10.5, 29.0], "elements": "O O Si Si Si Si O Si O O O Si O O O O O O O O Si Si Si Si O O O O O O O Si O O O O O O Si O Si O O O Si Si Si Si O O Si Si Si O O O Si O O O O O O Si Si Si O O O O O O Hf O O O Hf O Hf O O Hf Hf O Hf O O O O Hf O Hf Hf O O O O O O O O O O O O O O O O Hf O O Hf Hf O Hf O O O O Hf Hf Hf O Hf Hf Hf Hf O O O O O O Hf O O O O Hf Hf O O Hf O O Sr O Sr O Sr O O O Sr O O Sr Al Al Sr", "tags": "01000011111001110101001001000010001001101101101111101111101100010011000011211122222122212221112211222121211111121222211212121221121122211211212111111111111111111", "positions_angstrom": [[1.488, 1.186, 6.989], [3.604, 1.518, 9.923], [5.208, 3.607, 6.333], [2.001, 6.512, 8.554], [0.108, 1.765, 7.683], [2.524, 10.424, 6.763], [10.499, 5.264, 11.618], [0.172, 5.704, 13.204], [3.841, 2.244, 12.512], [1.536, 2.163, 11.485], [8.012, 4.813, 11.78], [10.142, 4.735, 7.983], [2.964, 9.984, 8.282], [9.502, 8.451, 10.406], [4.674, 9.63, 10.337], [8.124, 10.253, 17.416], [0.076, 7.246, 5.189], [4.126, 6.36, 18.203], [6.92, 10.474, 6.202], [8.38, 8.971, 14.952], [5.449, 0.636, 6.535], [6.545, 5.991, 6.475], [3.208, 6.637, 13.58], [3.738, 6.014, 6.198], [5.057, 3.62, 7.949], [6.35, 3.754, 10.161], [7.717, 6.801, 5.719], [5.443, 2.107, 5.856], [2.614, 6.814, 5.365], [1.752, 9.341, 5.831], [2.39, 6.756, 10.125], [5.653, 4.68, 9.013], [9.348, 0.839, 7.174], [1.266, 7.563, 7.558], [7.316, 10.202, 10.73], [9.539, 5.99, 7.163], [3.376, 6.123, 7.783], [6.107, 8.962, 12.682], [9.35, 4.372, 10.935], [9.103, 8.836, 6.304], [6.045, 9.145, 11.11], [0.202, 1.549, 9.302], [10.342, 3.314, 7.203], [9.494, 2.786, 11.274], [6.674, 3.869, 11.757], [9.23, 7.217, 6.119], [3.082, 2.506, 11.132], [7.854, 10.239, 15.811], [4.779, 5.7, 9.886], [9.224, 4.521, 9.328], [0.106, 1.634, 10.936], [4.172, 0.146, 9.16], [3.499, 5.686, 10.817], [6.82, 7.914, 10.314], [2.966, 8.271, 16.394], [1.026, 9.358, 14.69], [2.621, 9.126, 15.076], [7.96, 9.428, 8.399], [3.041, 4.126, 10.833], [10.281, 0.391, 11.897], [6.523, 4.466, 5.907], [3.907, 4.44, 5.77], [3.986, 0.092, 6.016], [8.098, 8.929, 9.91], [1.427, 7.761, 5.941], [8.323, 10.082, 6.972], [6.687, 2.381, 12.444], [3.977, 6.413, 12.178], [5.176, 6.732, 6.008], [1.083, 5.178, 8.594], [6.45, 5.825, 8.125], [5.37, 0.556, 8.155], [7.443, 10.19, 19.327], [0.468, 2.966, 16.45], [7.498, 4.268, 21.988], [0.958, 6.426, 15.9], [9.212, 1.8, 17.348], [9.109, 5.268, 20.27], [7.499, 8.049, 23.367], [0.503, 6.802, 21.786], [3.998, 4.274, 21.998], [5.749, 5.385, 22.272], [3.996, 8.052, 23.373], [9.91, 7.12, 13.462], [5.749, 0.141, 22.28], [0.498, 4.273, 21.998], [9.248, 1.503, 23.76], [2.912, 4.285, 17.524], [2.247, 1.508, 23.767], [3.998, 2.804, 23.391], [5.748, 1.505, 23.758], [0.377, 6.497, 19.639], [7.513, 6.655, 19.622], [8.779, 6.488, 15.971], [2.248, 9.2, 23.804], [2.248, 3.953, 23.811], [3.813, 5.943, 14.909], [1.563, 8.032, 19.288], [9.245, 3.948, 23.809], [0.501, 9.527, 21.988], [3.991, 1.555, 21.804], [5.645, 0.188, 20.15], [2.247, 6.758, 23.751], [1.756, 6.044, 13.197], [7.497, 1.55, 21.802], [7.535, 1.823, 18.636], [5.046, 2.385, 15.058], [4.505, 1.116, 17.56], [9.299, 10.391, 20.074], [1.187, 3.252, 18.355], [7.39, 4.917, 18.508], [3.986, 6.803, 21.787], [10.15, 8.008, 15.7], [0.5, 8.05, 23.372], [5.75, 9.196, 23.799], [2.248, 0.146, 22.285], [7.498, 9.523, 21.981], [0.586, 1.11, 18.086], [5.651, 4.505, 12.851], [3.996, 9.527, 21.988], [0.576, 9.821, 19.088], [0.498, 2.803, 23.392], [4.08, 1.433, 19.492], [9.249, 6.753, 23.739], [9.844, 4.836, 16.196], [9.248, 5.384, 22.271], [2.248, 5.39, 22.276], [3.934, 4.728, 19.437], [2.68, 2.872, 19.625], [5.751, 3.95, 23.81], [0.362, 5.168, 18.069], [2.457, 0.039, 19.954], [5.746, 6.756, 23.738], [0.5, 1.555, 21.805], [7.498, 2.801, 23.388], [2.175, 5.433, 20.18], [9.267, 7.669, 19.401], [9.247, 9.194, 23.797], [5.288, 3.153, 19.421], [7.902, 3.513, 19.766], [9.25, 0.14, 22.281], [9.71, 3.018, 19.062], [7.496, 6.797, 21.784], [2.849, 6.209, 16.657], [5.691, 5.668, 20.254], [3.116, 8.254, 13.748], [7.952, 0.44, 12.894], [8.405, 3.449, 16.481], [7.363, 7.027, 13.576], [3.28, 0.113, 15.114], [0.761, 8.581, 11.878], [8.924, 0.945, 15.382], [10.241, 4.517, 14.199], [6.614, 8.375, 19.134], [5.996, 3.46, 17.018], [0.034, 9.016, 17.309], [6.311, 0.028, 15.488], [0.98, 1.45, 14.546], [5.184, 2.84, 13.414], [4.75, 0.81, 15.834], [4.02, 8.32, 19.664]]}, "structure_after_r2SCAN": {"cell_angstrom": [10.5, 10.5, 29.0], "elements": "O O Si Si Si Si O Si O O O Si O O O O O O O O Si Si Si Si O O O O O O O Si O O O O O O Si O Si O O O Si Si Si Si O O Si Si Si O O O Si O O O O O O Si Si Si O O O O O O Hf O O O Hf O Hf O O Hf Hf O Hf O O O O Hf O Hf Hf O O O O O O O O O O O O O O O O Hf O O Hf Hf O Hf O O O O Hf Hf Hf O Hf Hf Hf Hf O O O O O O Hf O O O O Hf Hf O O Hf O O Sr O Sr O Sr O O O Sr O O Sr Al Al Sr", "tags": "01000011111001110101001001000010001001101101101111101111101100010011000011211122222122212221112211222121211111121222211212121221121122211211212111111111111111111", "positions_angstrom": [[1.488, 1.186, 6.989], [3.578, 1.529, 9.858], [5.208, 3.607, 6.333], [2.001, 6.512, 8.554], [0.108, 1.765, 7.683], [2.524, 10.424, 6.763], [10.468, 5.387, 11.51], [0.058, 5.826, 13.101], [3.904, 2.259, 12.39], [1.548, 2.112, 11.479], [8.0, 4.866, 11.729], [10.142, 4.735, 7.983], [2.964, 9.984, 8.282], [9.456, 8.416, 10.385], [4.63, 9.611, 10.317], [7.849, 10.374, 17.282], [0.076, 7.246, 5.189], [3.828, 6.499, 18.102], [6.92, 10.474, 6.202], [8.169, 9.081, 14.806], [5.449, 0.636, 6.535], [6.545, 5.991, 6.475], [3.103, 6.72, 13.522], [3.738, 6.014, 6.198], [5.057, 3.62, 7.949], [6.364, 3.746, 10.142], [7.717, 6.801, 5.719], [5.443, 2.107, 5.856], [2.614, 6.814, 5.365], [1.752, 9.341, 5.831], [2.391, 6.767, 10.113], [5.653, 4.68, 9.013], [9.348, 0.839, 7.174], [1.266, 7.563, 7.558], [7.253, 10.153, 10.697], [9.539, 5.99, 7.163], [3.376, 6.123, 7.783], [6.006, 8.901, 12.636], [9.34, 4.436, 10.891], [9.103, 8.836, 6.304], [5.989, 9.092, 11.073], [0.198, 1.576, 9.294], [10.342, 3.314, 7.203], [9.541, 2.87, 11.267], [6.689, 3.898, 11.732], [9.23, 7.217, 6.119], [3.069, 2.51, 11.072], [7.611, 10.324, 15.682], [4.774, 5.677, 9.903], [9.188, 4.532, 9.288], [0.092, 1.676, 10.92], [4.172, 0.146, 9.16], [3.472, 5.679, 10.805], [6.771, 7.878, 10.26], [2.754, 8.394, 16.255], [0.858, 9.413, 14.494], [2.445, 9.223, 14.918], [7.96, 9.428, 8.399], [2.973, 4.131, 10.779], [10.192, 0.437, 11.848], [6.523, 4.466, 5.907], [3.907, 4.44, 5.77], [3.986, 0.092, 6.016], [8.054, 8.89, 9.893], [1.427, 7.761, 5.941], [8.323, 10.082, 6.972], [6.71, 2.425, 12.437], [3.922, 6.393, 12.176], [5.176, 6.732, 6.008], [1.083, 5.178, 8.594], [6.45, 5.825, 8.125], [5.37, 0.556, 8.155], [7.118, 10.348, 19.166], [0.171, 3.099, 16.328], [7.168, 4.411, 21.787], [0.714, 6.545, 15.775], [8.885, 1.949, 17.191], [8.766, 5.414, 20.07], [7.169, 8.192, 23.166], [0.173, 6.945, 21.584], [3.668, 4.416, 21.796], [5.419, 5.527, 22.07], [3.666, 8.195, 23.171], [9.777, 7.231, 13.33], [5.419, 0.283, 22.078], [0.168, 4.416, 21.796], [8.918, 1.646, 23.558], [2.605, 4.422, 17.388], [1.917, 1.651, 23.566], [3.668, 2.947, 23.19], [5.418, 1.648, 23.556], [0.051, 6.64, 19.45], [7.191, 6.811, 19.408], [8.526, 6.603, 15.754], [1.918, 9.343, 23.602], [1.918, 4.095, 23.609], [3.658, 6.04, 14.873], [1.246, 8.155, 19.07], [8.915, 4.091, 23.608], [0.171, 9.67, 21.786], [3.661, 1.698, 21.603], [5.306, 0.322, 19.964], [1.917, 6.9, 23.549], [1.641, 6.167, 13.137], [7.167, 1.693, 21.601], [7.196, 1.975, 18.451], [4.874, 2.468, 14.963], [4.187, 1.197, 17.395], [8.977, 10.536, 19.886], [0.846, 3.388, 18.248], [7.082, 5.08, 18.272], [3.656, 6.946, 21.585], [9.937, 8.124, 15.518], [0.17, 8.193, 23.17], [5.42, 9.339, 23.598], [1.918, 0.289, 22.083], [7.168, 9.666, 21.779], [0.26, 1.261, 17.947], [5.658, 4.549, 12.813], [3.666, 9.67, 21.786], [0.258, 9.956, 18.909], [0.168, 2.946, 23.19], [3.757, 1.559, 19.311], [8.919, 6.896, 23.538], [9.579, 4.946, 16.036], [8.918, 5.527, 22.07], [1.918, 5.533, 22.074], [3.615, 4.852, 19.3], [2.37, 2.993, 19.466], [5.421, 4.093, 23.608], [0.03, 5.3, 17.898], [2.137, 0.163, 19.759], [5.416, 6.899, 23.536], [0.17, 1.698, 21.603], [7.168, 2.944, 23.186], [1.821, 5.537, 19.981], [8.952, 7.817, 19.195], [8.917, 9.336, 23.596], [4.976, 3.279, 19.235], [7.523, 3.684, 19.577], [8.92, 0.283, 22.079], [9.347, 3.177, 18.882], [7.166, 6.939, 21.582], [2.585, 6.333, 16.558], [5.415, 5.764, 20.06], [3.011, 8.344, 13.623], [7.9, 0.415, 12.823], [8.107, 3.576, 16.263], [7.203, 6.986, 13.542], [3.062, 0.224, 14.941], [0.722, 8.665, 11.836], [8.669, 1.041, 15.247], [10.079, 4.633, 14.058], [6.292, 8.531, 18.939], [5.673, 3.669, 16.847], [-0.218, 9.188, 17.094], [6.065, 0.083, 15.35], [0.765, 1.522, 14.508], [5.176, 2.882, 13.342], [4.528, 0.896, 15.696], [3.701, 8.512, 19.448]]}, "run_times": ["melt and quench of 2 cells with the learned potential PET-MAD, 64 runs (161 atoms): 2,512 to 5,317 s each on 4 vCPUs (AMD EPYC, Intel Xeon).", "r²SCAN relaxation, 128 runs (161 atoms): 124 to 1,238 s each on 16 vCPUs (AMD EPYC, Intel Xeon).", "HSE06 single point, 4 runs (161 atoms): 548 to 778 s each on 16 vCPUs (AMD EPYC, Intel Xeon)."]}